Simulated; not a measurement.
{"material": "amorphous Al₅₁Hf₂₆Y₂₃ oxide", "nominal_atomic_percent": {"Al": 19.39, "Hf": 9.89, "O": 61.98, "Y": 8.75}, "how_its_cells_were_made": "The learned potential PET-MAD-S 1.6 cooled 6 melts of about 100 atoms (starting temperature 4100 to 4400 K) at 91 to 97 K/ps, with its pressure corrected to DFT's, to 45% of their starting temperature, and then to 300 K in a few ps. VASP, in r²SCAN+rVV10 without spin, then relaxed each glass's atoms and volume at 0 K. Springs kept the hot anions from pairing. So fast a quench leaves more disorder than a real glass has, and the composition may really crystallise or unmix.", "cell": "Number 4 of 6. One cell's values scatter about the glass's.", "atoms_in_the_cell": {"Al": 19, "Hf": 10, "O": 62, "Y": 9}, "structure": {"method": "A learned potential's quench, last relaxed in r²SCAN+rVV10 by our DFT code.", "cubic_cell_side_angstrom": 10.723, "positions_angstrom": {"Al": [[8.01, 2.38, 5.13], [3.85, 3.0, 7.8], [9.38, 8.99, 2.27], [2.78, 9.22, 10.3], [1.29, 7.35, 1.31], [9.39, 4.93, 5.78], [7.67, 5.74, 10.67], [1.72, 0.57, 1.6], [8.02, 7.46, 7.49], [1.97, 8.92, 5.25], [0.83, 3.36, 7.77], [2.38, 6.16, 9.26], [8.74, 8.23, 10.07], [6.51, 7.29, 3.28], [9.11, 3.1, 9.67], [4.41, 0.14, 8.05], [1.41, 3.62, 3.44], [3.4, 6.39, 3.76], [1.69, 0.76, 9.25]], "Hf": [[0.31, 0.5, 4.55], [9.18, 2.04, 2.41], [3.91, 2.4, 0.75], [9.53, 5.89, 2.3], [6.23, 4.29, 2.95], [0.83, 3.81, 0.56], [6.29, 2.62, 9.32], [5.7, 7.72, 9.27], [0.76, 8.61, 7.75], [1.85, 5.61, 6.11]], "O": [[2.39, 4.76, 10.32], [9.62, 1.92, 4.55], [7.69, 4.15, 9.8], [6.98, 5.67, 4.18], [1.68, 1.64, 0.11], [3.3, 8.08, 4.38], [3.79, 1.44, 6.93], [8.08, 8.92, 6.4], [5.82, 1.65, 0.4], [6.17, 8.16, 4.73], [2.06, 10.29, 4.11], [2.66, 9.06, 6.88], [7.73, 6.89, 9.15], [9.03, 6.8, 0.44], [5.0, 6.22, 2.89], [8.97, 9.45, 0.65], [6.11, 6.53, 0.23], [1.18, 9.78, 9.28], [6.08, 8.93, 2.3], [8.3, 7.66, 2.99], [2.05, 9.61, 1.18], [4.08, 6.5, 9.07], [0.23, 0.89, 2.46], [2.49, 4.06, 7.47], [4.93, 4.0, 1.36], [7.84, 4.93, 1.66], [6.23, 6.92, 7.27], [0.51, 5.7, 1.14], [5.17, 9.3, 7.89], [4.92, 10.6, 4.3], [1.65, 2.23, 4.49], [9.05, 6.4, 6.62], [9.57, 9.83, 3.85], [3.34, 0.08, 9.44], [2.77, 7.03, 2.17], [7.91, 0.5, 2.35], [9.84, 5.72, 4.28], [0.22, 4.28, 6.37], [1.0, 7.41, 5.56], [7.37, 0.94, 5.83], [0.01, 7.85, 2.4], [5.49, 3.63, 7.69], [3.85, 5.98, 5.71], [2.32, 3.37, 1.92], [2.1, 5.12, 4.1], [1.4, 6.6, 7.91], [3.43, 0.93, 2.12], [5.11, 3.48, 4.46], [9.66, 2.66, 0.54], [10.67, 3.83, 9.23], [0.28, 9.76, 6.08], [5.94, 0.91, 8.44], [1.03, 1.66, 7.96], [7.22, 9.25, 9.58], [4.08, 2.72, 9.52], [1.98, 7.52, 10.38], [9.6, 8.48, 8.5], [7.59, 2.87, 3.46], [8.25, 1.8, 8.92], [10.56, 3.78, 2.59], [4.46, 8.72, 10.71], [8.06, 3.84, 6.07]], "Y": [[3.82, 1.62, 4.66], [7.74, 10.64, 7.78], [6.02, 5.02, 6.1], [6.76, 10.31, 0.73], [3.9, 9.38, 2.68], [4.67, 8.11, 6.18], [9.59, 7.87, 4.99], [4.12, 6.0, 0.74], [7.05, 10.11, 4.28]]}}, "density": {"method": "The volume that VASP's r²SCAN+rVV10 gave after the learned potential's quench.", "known_error": "It was 4% from the measured density (root mean square) in 45 oxide glasses and dense films.", "g_per_cm3": 5.51}, "thermal_conductivity": {"method": "Calculated by the harmonic theory of Allen and Feldman, in r²SCAN+rVV10 without spin, by our plane-wave PAW DFT code. That relaxed the cell's atoms again at its volume, to 0.003 eV/Å, and found its force constants by perturbation theory, at 500 eV and Γ. They were interpolated to 4×4×4 wavevectors, with the long-ranged forces of the Born charges. A mode's diffusivity sums its couplings to the others by the heat flux, and we gave that sum's delta function a Gaussian's standard deviation of 1.3 meV, which is four spacings of the lower half of the modes. The modes have Bose–Einstein statistics, and the structure is frozen at every temperature. Anharmonicity, the long free paths of sound waves, any electrons' heat and a film's interfaces are left out.", "known_error": "It usually reads low, and it failed its check on films. For about 55 bulk oxide glasses at room temperature, it gave a median 0.8 of the measured value, and 0.65 to 1.1 for eight in ten. About a quarter of those were measured as diffusivities, which we multiplied by our own heat capacities. For 19 oxide and nitride films the median was 0.8 too, but that range was 0.5 to 1.6, and it predicted the changes between one laboratory's films no better than assuming none. In–Zn and In–Ga–Zn oxides read 0.45 to 0.75, and no oxide of Hf or Zr could be checked. Other temperatures are nearly unchecked, and the cold values can be much lower still, as Si₃N₄'s was at 100 K.", "at_300_k_w_per_m_k": 0.879, "along_x_y_and_z_at_300_k_w_per_m_k": [0.901, 0.878, 0.859], "by_temperature_w_per_m_k": {"100 K": 0.395, "150 K": 0.569, "200 K": 0.704, "250 K": 0.805, "300 K": 0.879, "400 K": 0.975, "500 K": 1.03, "600 K": 1.06}}, "dielectric_response": {"method": "Perturbation theory in r²SCAN+rVV10 by our DFT code, on a shifted 2×2×2 mesh, with the ions' part from the harmonic modes at Γ. One soft mode can dominate that part in a cell.", "known_error": "These weren't themselves checked against measurements. In 356 oxide cells both constants were a median 2% above those of a method in VASP, whose static constant erred by about 25% against measured oxides. That one was 1.6 to 1.8 times too high for five of nine films with much La or Zr, and only 0.4 to 0.6 of the four highest measured constants, those of Nb₂O₅, SrTa₂O₆, LaLuO₃ and a bismuth borate.", "electronic_dielectric_constant": 3.49, "static_dielectric_constant": 13.9, "mean_born_charges_e": {"Al": 2.81, "Hf": 4.7, "O": -2.16, "Y": 3.69}}, "run_times": ["r²SCAN+rVV10 relaxation, perturbation theory with a field and Allen–Feldman sums in our DFT code (100 atoms): 543 s on 16 vCPUs (AMD EPYC)."]}